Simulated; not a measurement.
{"formula": "LaRhAs", "space_group": "P6_3/mmc", "property": "optical response and colour of a metal", "method": {"name": "r²SCAN", "program": "dft", "known_error": "In our tests on 21 metals, its reflectance near 633 nm missed the measured one by 4 percentage points in the median, but by 19 to 28 in copper, TiN and AuAl₂, and in an earlier test by 38 in VN."}, "notes": ["The spectrum is that of independent particles, without local fields or spin–orbit coupling. The free electrons' damping isn't calculated, but taken as 0.1 eV. The transitions between bands are smeared by 0.1 eV, and their lifetimes, which would smooth peaks and dips, are left out.", "A reflectance is a flat surface's at normal incidence, and the colour is that of its mirror reflection in daylight. They and ε are means over polarisations. The film is free-standing and has that mean ε, and the sunlight is AM1.5G. The sphere is far smaller than the wavelength, and a value for a range is a mean over photon energy.", "r²SCAN misplaces the f levels of La, so the transitions from or to them are unreliable.", "The lowest plasmon is taken as the first energy at which ε₁ rises through zero with an ε₂ under 2, or under 5 if that zero is sharp. The strongest peak of energy loss can lie far higher."], "structure": {"cell": {"a": 4.268, "c": 16.76}, "sites": [["La", "2a", 0, 0, 0], ["La", "2b", 0, 0, 0.25], ["Rh", "4f", "1/3", "2/3", 0.1216], ["As", "4f", "1/3", "2/3", 0.6274]], "relaxed_in": "r²SCAN", "starting_structure": "a calculated one from the Alexandria database"}, "values": {"unscreened_plasma_energy_of_free_electrons_eV": 4.11, "least_unscreened_plasma_energy_over_polarisations_eV": 1.36, "polarisation_of_plasmon_and_onset": "across c", "lowest_plasmon_eV": 7.04, "interband_onset_eV": null, "reflectance_percent": {"450 nm": 41, "550 nm": 43, "633 nm": 48, "650 nm": 49}, "permittivity_at_633_nm": {"ε1": 2.3, "ε2": 12}, "interband_ε2": {"0.5 eV": 32, "0.75 eV": 24, "1 eV": 21, "1.25 eV": 19, "1.5 eV": 15, "2 eV": 12, "3 eV": 9.2, "5 eV": 8.9}, "colour_CIELAB": {"L*": 72, "a*": 1, "b*": 3, "C*": 4}, "sunlight_absorbed_by_an_opaque_piece_percent": 48, "daylight_through_a_10_nm_film_percent": 34, "width_of_hyperbolic_range_eV": 0.09, "absorption_of_a_small_sphere_in_water_um2_per_um3": {"400 to 700 nm": 20, "700 to 1350 nm": 6.7}, "mean_interband_ε2_from_800_to_2500_nm": 21}, "ground_state": {"method": "r²SCAN", "program": "dft", "energy_above_hull_meV_per_atom": 26, "magnetic_order": "none"}, "notes_on_the_results": {"notes": ["The free electrons' plasma energy is 4.11 eV (4.9 across c and 1.4 along c). The plasmon is given for light polarised across c, where the crystal conducts best. That polarisation's ε₁ first rises through zero at 2.22 eV, but with an ε₂ of 9.3 that is too damped to count as a plasmon. The lowest zero that is sharp, or has little loss, is the plasmon at 7.04 eV. By axis, the lowest plasmons are: 7.04 eV (a zero at 2.22 eV is too damped) across c and none under 8 eV (a zero at 0.18 eV is too damped) along c.", "Up to 8 eV, the mean ε₂ of the transitions between bands has local peaks of 11 at 4.7 eV and 7.1 at 7.4 eV. For light polarised across c, the ε₂ of the transitions between bands is already over 1 at 0.3 eV, the lowest energy that is looked at, so no onset is given. A clear window, in which it stays under 1 just above the plasmon, is looked for only where the plasmon lies under 5 eV.", "At 633 nm, by axis, ε is −2.7 + 10i across c and 12 + 16i along c. Depending on the polarisation, it reflects 49% across c and 45% along c, a contrast of 4 points.", "The absorption of a small sphere of it in water has no strong, clear peak between 0.5 and 5 eV, but rises to 53 μm² per μm³ by 5 eV. The sphere's plasmon needs ε₁ near −3.5 and a small ε₂.", "From 0.32 eV to 0.41 eV the crystal is hyperbolic: ε₁ is negative for one polarisation and positive for another, and in both larger in size than ε₂. The loss matters least at 0.36 eV, where ε is −144 + 83i across c and 29 + 24i along c. Its lower end is set by the positive ε₁, and just beyond it ε is 22 + 22i along c. Its upper end is set by the positive ε₁, and just beyond it ε is 31 + 31i along c.", "The remaining notes are on the crystal's structure and ground state.", "The crystal lies 26 meV per atom above another structure of this formula, a measured one (COD 1532308) in space group I4_1md."]}, "run_times": {"this_property": ["r²SCAN single point with independent-particle optics (12 atoms, 300 k-points, 231 bands, k·p interpolation between the k-points): 6.1 min on 4 vCPUs (Intel Xeon)."]}}